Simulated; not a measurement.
{"series": "CH2CHCCH2*, on the clean faces of conductors", "what_changes": "the face", "about": "These values are gathered from the members' own records, and the series may have further members that aren't given here. A pair of members is compared in the methods that have both. The methods disagree on it if two put it in opposite orders, each by more than any stated margin, and it's otherwise too close to tell if one is within that margin. Signs are counted likewise. A percentage is null where the mean size is within the margin. Agreement between methods doesn't show that they're right.", "quantities": [{"quantity": "the energy of 4 CH4(g) → CH2CHCCH2* + 5.5 H2(g), in eV", "methods_and_checks": ["Plane-wave PAW DFT. rev-vdW-DF2 made the structures and vibrations, from starts that learned potentials proposed, and r²SCAN+rVV10, optB88-vdW and RPBE are single points on those structures. optB88-vdW is close kin to rev-vdW-DF2, so their agreement shows little, and RPBE has no dispersion, so it binds large fragments too weakly. A star marks what is adsorbed. Each fragment is alone in its cell on a clean face, where a film that grows is crowded and rough. Energies are electronic, with no zero-point energy unless they say so. Against 9 binding energies of H, O and small molecules on Ru, Rh and Ir, derived from measurements, the mean absolute error was 0.33 eV (29% of the mean size) in rev-vdW-DF2, 0.49 (43%) in r²SCAN+rVV10, 0.33 (29%) in optB88-vdW and 0.29 (25%) in RPBE. In rev-vdW-DF2, all of them were too strong. RPBE's error is mostly that of NH₃ and two alkanes, which it binds too weakly or not at all. In rev-vdW-DF2, 7 differences between them of over 0.2 eV (0.61 on average) were 25% off, and 100% had the right sign. So rev-vdW-DF2 missed our pass mark (0.2 eV and 25%, with differences under 50% off and 85% right in sign). Trends between faces are barely tested. No measured case had a halogen, a precursor or a large ligand, or was on Mo or a compound."], "members": [{"member": "Ir(111)", "rev-vdW-DF2": 2.52, "r²SCAN+rVV10": 2.71, "optB88-vdW": 2.62, "RPBE": 4.14}, {"member": "Ir(211)", "rev-vdW-DF2": 2.36, "r²SCAN+rVV10": 2.57, "optB88-vdW": 2.44, "RPBE": 3.82}, {"member": "Mo(110)", "rev-vdW-DF2": 2.02, "r²SCAN+rVV10": 2.28, "optB88-vdW": 2.15, "RPBE": 3.62}, {"member": "Rh(111)", "rev-vdW-DF2": 2.93, "r²SCAN+rVV10": 3.19, "optB88-vdW": 2.99, "RPBE": 4.55}, {"member": "Rh(211)", "rev-vdW-DF2": 2.92, "r²SCAN+rVV10": 3.18, "optB88-vdW": 3.0, "RPBE": 4.67}, {"member": "Ru(10-15)", "rev-vdW-DF2": 2.52, "r²SCAN+rVV10": 2.74, "optB88-vdW": 2.68, "RPBE": 4.11}], "agreement": {"margin": 0.05, "all methods but RPBE": {"on_each_member's_sign": {"agree": 6, "disagree": 0}, "on_each_pair's_order": {"agree": 13, "disagree": 0, "too_close_to_tell": 2}}, "all methods": {"on_each_member's_sign": {"agree": 6, "disagree": 0}, "on_each_pair's_order": {"agree": 13, "disagree": 0, "too_close_to_tell": 2}}, "r²SCAN+rVV10 against rev-vdW-DF2": {"on_each_member's_sign": {"agree": 6, "disagree": 0}, "on_each_pair's_order": {"agree": 13, "disagree": 0, "too_close_to_tell": 2}, "mean_difference": 0.233, "mean_absolute_difference_as_percent_of_the_mean_size": 9.2, "mean_absolute_difference_in_changes_between_members_as_percent_of_their_mean_size": 8.7}, "optB88-vdW against rev-vdW-DF2": {"on_each_member's_sign": {"agree": 6, "disagree": 0}, "on_each_pair's_order": {"agree": 13, "disagree": 0, "too_close_to_tell": 2}, "mean_difference": 0.102, "mean_absolute_difference_as_percent_of_the_mean_size": 4.0, "mean_absolute_difference_in_changes_between_members_as_percent_of_their_mean_size": 10.8}, "RPBE against rev-vdW-DF2": {"on_each_member's_sign": {"agree": 6, "disagree": 0}, "on_each_pair's_order": {"agree": 13, "disagree": 0, "too_close_to_tell": 2}, "mean_difference": 1.61, "mean_absolute_difference_as_percent_of_the_mean_size": 63.1, "mean_absolute_difference_in_changes_between_members_as_percent_of_their_mean_size": 25.0}}}]}